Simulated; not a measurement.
{"formula": "MgTi3Rh4", "space_group": "R-3m", "property": "relaxed structure and formation energy", "method": {"name": "r²SCAN", "program": "dft", "known_error": "On alloys and other crystals with few anions or none in our tests, it missed measured formation enthalpies by 0.05 eV per atom and volumes by 1.5% on average. Its competing phases and elements may have used any of our builds. Put on one zero, their energies agreed within 0.13 meV per atom in nine of ten, but about one magnetic run in fifty ended in another state."}, "notes": ["A learned potential took the relaxation's first steps, and DFT finished it. No distortion of lower symmetry was looked for, except any that an order of spins or orbitals brings, so the crystal may be unstable against one.", "The hull is built from a list of measured and predicted phases of these elements, in the same method. Most of those were relaxed by a learned potential and then loosely by DFT, which in a few left the potential's cell as it was.", "In our tests the cohesive energies of 22 transition metals missed by 0.4 eV per atom on average, and a compound carries its elements' errors in proportion.", "The states at the Fermi level are averaged over about 0.1 eV.", "A label such as Ti1 counts that element's sites, in the structure's order.", "The formation energy is relative to hcp Mg, ω-Ti (lower in r²SCAN than its usual form) and fcc Rh.", "Our list of phases has no other structure of this formula, so none was compared."], "caution": "Some of these results are doubtful; see the notes after them.", "structure": {"cell": {"a": 4.367, "c": 21.401}, "sites": [["Mg", "3a", 0, 0, 0], ["Ti", "3b", 0, 0, 0.5], ["Ti", "6c", 0, 0, 0.2527], ["Rh", "6c", 0, 0, 0.129], ["Rh", "6c", 0, 0, 0.3789]], "relaxed_in": "r²SCAN", "before_relaxation": {"source": "a calculated one from the Alexandria database", "space_group": "R-3m", "cell": {"a": 4.395, "c": 21.518}, "sites": [["Mg", "3a", 0, 0, 0], ["Ti", "3b", 0, 0, 0.5], ["Ti", "6c", 0, 0, 0.2526], ["Rh", "6c", 0, 0, 0.1288], ["Rh", "6c", 0, 0, 0.3786]]}}, "values": {"formation_energy_eV_per_atom": -0.804, "energy_above_hull_meV_per_atom": 22, "cohesive_energy_eV_per_atom": 5.49, "band_gap_eV": 0.0, "states_at_fermi_level_per_eV_per_atom": 1.14, "unenhanced_sommerfeld_coefficient_mJ_per_K2_per_mol_of_atoms": 2.68, "density_g_per_cm3": 8.17, "volume_Å3_per_atom": 14.73, "magnetic_order": "none", "dimensions_of_bonding": 3, "is_polar": false, "nearest_neighbours_Å": {"Ti–Rh": 2.59, "Mg–Rh": 2.7}, "neighbours": {"Mg": "8 Rh (6 at 2.70 and 2 at 2.76 Å) and 6 Ti at 3.05 Å", "Ti1": "8 Rh (2 at 2.59 and 6 at 2.65 Å) and 6 Ti at 3.12 Å", "Ti2": "8 Rh at 2.63 to 2.73 Å, 3 Mg at 3.05 Å and 3 Ti at 3.12 Å", "Rh1": "7 Ti (4 at 2.65 and 3 at 2.73 Å), 1 Mg at 2.76 Å and 6 Rh (3 at 2.99 and 3 at 3.09 Å)", "Rh2": "5 Ti (1 at 2.59, 3 at 2.63 and 1 at 2.70 Å), 3 Mg at 2.70 Å and 3 Rh at 3.09 Å"}, "lowest_mixture_of_other_formulas": [{"formula": "TiRh", "space_group": "Cmcm", "share_of_atoms": 0.5, "formation_energy_eV_per_atom": -0.814, "structure_is_by_analogy": true}, {"formula": "MgTiRh2", "space_group": "P4/mmm", "share_of_atoms": 0.5, "formation_energy_eV_per_atom": -0.838, "structure_is_from": "OQMD"}], "energy_above_that_mixture_meV_per_atom": 22}, "notes_on_the_results": {"notes": ["In a separate calculation of its elastic constants at 0 K, a strain lowered the structure's energy, so it came out mechanically unstable. These values are for it undistorted.", "No lower state came from starting with parallel or opposed spins."]}, "run_times": {"relaxation_and_ground_state": ["The learned potential PET-MAD, first guess at the structure, which DFT may not use (8 atoms): 12 s on 4 vCPUs (AMD EPYC).", "r²SCAN single point, 17 runs: from 7 s (8 atoms, 256 k-points, light settings) to 25 s (16 atoms, 128 k-points, spin-polarised, light settings) on 4 vCPUs (AMD EPYC), summing to 4.4 min.", "r²SCAN single point, 2 runs (16 atoms, 128 k-points, spin-polarised, light settings): 12 to 13 s each on 16 vCPUs (AMD EPYC).", "r²SCAN relaxation, 2 runs (8 atoms): 7 s (392 k-points, 5 steps) and 14 s (864 k-points, 4 steps) on 16 vCPUs (AMD EPYC).", "r²SCAN single point with band energies (8 atoms, 392 k-points, bands at 180 k-points): 20 s on 4 vCPUs (AMD EPYC).", "Together these used 32 vCPU-minutes."]}}